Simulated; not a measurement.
{"formula": "CaCr(CO3)2", "space_group": "P-1", "property": "orbital make-up of the electronic states", "method": {"name": "r²SCAN+U (U = 1 eV on Cr), with Löwdin's projections of the states", "program": "our DFT code", "known_error": "In our tests on eleven compounds of Cr to Ni, VASP's U, which acts on other orbitals than our DFT code's, gave the d states 1 to 9 points more of the valence edge, in one made the lowest empty state another band's, and moved the d states' centre up by up to 0.4 eV and the anion's p down by up to 0.6 in the five where those were compared, while another choice of orbitals often changes a share by 10 to 60% of itself."}, "notes": ["Our DFT code projects the states on free atoms' orbitals, made orthogonal by Löwdin's method, and our own script averages over energy, so counts and shares are approximate.", "A shell's centre is the mean energy of the middle 80% of its filled states, over all its element's atoms, and its marks are the means around their 10% and 90% points. Its count includes its share of the bonds, so a formally empty shell has one too.", "What a shell has below the lowest energy that is counted, as in the 2s bands of N, O and F, is left out, so its count can be short.", "Energies are from the valence-band top, and states are counted down to −12 eV. A shell may have gaps between its marks, so its centre is a mean and needn't be a level. Weight in a distant band can pull a mark far out, and the centre too.", "The U lowers the filled states of the shell that it acts on and raises the empty ones, so these figures depend on its size.", "The shares of the highest filled and the lowest empty state are means over any states that are degenerate with them. Those within 0.3 eV can differ, since a flatter band nearby can outweigh that state.", "The rest of the states lies in shells that aren't named, such as most elements' outer s, or in no orbital, as between the atoms. Most metals' empty p shells aren't projected on, so their neighbours' counts and shares take in part of that weight.", "The empty d shell of Ca is projected on for the shares, and not for the counts.", "The d shell of Ca is wide enough to take in part of the neighbours' states, so its weight in the filled states can be too high.", "The remaining notes are on the crystal's structure and ground state.", "In our tests on oxides, the gap in r²SCAN with a U missed measured ones by 0.5 eV on average, and was about as often too wide as too narrow.", "r²SCAN+U can choose the wrong magnetic order, or give one to a crystal that really has none."], "caution": "The crystal's structure or ground state is in some doubt; see the notes after the results.", "structure": {"cell": {"a": 4.719, "b": 4.952, "c": 5.954, "alpha": 91.68, "beta": 110.49, "gamma": 117.64}, "sites": [["Ca", "1a", 0, 0, 0], ["Cr", "1g", 0, 0.5, 0.5], ["C", "2i", 0.5014, 0.7264, 0.2636], ["O", "2i", 0.2381, 0.4813, 0.2745], ["O", "2i", 0.234, 0.2949, 0.7341], ["O", "2i", 0.4998, 0.0205, 0.757]], "relaxed_in": "r²SCAN+U (U = 1 eV on Cr)", "starting_structure": "a calculated one from the Alexandria database"}, "values": {"filled_shells": {"Cr 3d": {"electrons_per_atom": 4.4, "centre_eV": -1.68, "lower_mark_eV": -6.0, "upper_mark_eV": 0.0}, "C 2p": {"electrons_per_atom": 1.4, "centre_eV": -8.53, "lower_mark_eV": -9.1, "upper_mark_eV": -7.4}, "O 2p": {"electrons_per_atom": 4.8, "centre_eV": -5.73, "lower_mark_eV": -9.6, "upper_mark_eV": -3.2}}, "shares_within_0.3_eV_of_the_valence_band_top_percent": {"Cr 3d": 76, "O 2p": 15, "C 2p": 2, "the rest": 7}, "shares_within_0.3_eV_of_the_conduction_band_bottom_percent": {"Cr 3d": 63, "O 2p": 16, "C 2p": 12, "Ca 3d": 2, "the rest": 7}, "shares_of_the_highest_filled_state_percent": {"Cr 3d": 75, "O 2p": 16, "C 2p": 2, "Ca 3d": 1, "the rest": 6}, "shares_of_the_lowest_empty_state_percent": {"Cr 3d": 60, "O 2p": 17, "C 2p": 15, "Ca 3d": 2, "the rest": 7}}, "ground_state": {"method": "r²SCAN+U", "program": "our DFT code", "energy_above_hull_meV_per_atom": 74, "magnetic_order": "antiferromagnetic"}, "notes_on_the_results": {"notes": ["The remaining notes are on the crystal's structure and ground state.", "The electrons with a U may settle in several states, and this is the lowest that a search found in this cell."]}, "run_times": {"this_property": ["Our DFT code, r²SCAN+U single point with density of states, 2 runs (20 atoms, 90 k-points, 910-point k-mesh for the density of states, spin-polarised): 59 to 68 s each on 16 vCPUs (AMD EPYC).", "Of these, the runs added for the analysis of the shells (methods run: r²SCAN+U) used 16 vCPU-minutes.", "Of these, the runs added for the analysis of the band edges (methods run: r²SCAN+U) used 18 vCPU-minutes.", "A calculation may also rest on runs that weren't added for it."]}}